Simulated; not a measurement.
{"formula": "Mg14ZnCrO16", "space_group": "Pmmm", "property": "orbital make-up of the electronic states", "method": {"name": "r²SCAN+U (U = 1 eV on Cr), with Löwdin's projections of the states", "program": "our DFT code", "known_error": "In our tests on eleven compounds of Cr to Ni, VASP's U, which acts on other orbitals than our DFT code's, gave the d states 1 to 9 points more of the valence edge, in one made the lowest empty state another band's, and moved the d states' centre up by up to 0.4 eV and the anion's p down by up to 0.6 in the five where those were compared, while another choice of orbitals often changes a share by 10 to 60% of itself."}, "notes": ["Our DFT code projects the states on free atoms' orbitals, made orthogonal by Löwdin's method, and our own script averages over energy, so counts and shares are approximate.", "A shell's centre is the mean energy of the middle 80% of its filled states, over all its element's atoms, and its marks are the means around their 10% and 90% points. Its count includes its share of the bonds, so a formally empty shell has one too.", "What a shell has below the lowest energy that is counted, as in the 2s bands of N, O and F, is left out, so its count can be short.", "In our tests against measurement (in arXiv:1505.05245 and arXiv:2007.11150), r²SCAN put the d states of Zn and Cd 1.6 to 3.2 eV too high.", "Energies are from the valence-band top, and states are counted down to −12 eV, or −17 for Zn 3d. A shell may have gaps between its marks, so its centre is a mean and needn't be a level. Weight in a distant band can pull a mark far out, and the centre too.", "The U lowers the filled states of the shell that it acts on and raises the empty ones, so these figures depend on its size.", "The shares of the highest filled and the lowest empty state are means over any states that are degenerate with them. Those within 0.3 eV can differ, since a flatter band nearby can outweigh that state.", "The rest of the states lies in shells that aren't named, such as most elements' outer s, or in no orbital, as between the atoms. Most metals' empty p shells aren't projected on, so their neighbours' counts and shares take in part of that weight.", "The remaining notes are on the crystal's structure and ground state.", "In our tests on oxides, the gap in r²SCAN with a U missed measured ones by 0.5 eV on average, and was about as often too wide as too narrow.", "r²SCAN+U can choose the wrong magnetic order, or give one to a crystal that really has none."], "caution": "The crystal's structure or ground state is in some doubt; see the notes after the results.", "structure": {"cell": {"a": 4.216, "b": 8.398, "c": 8.52}, "sites": [["Mg", "1a", 0, 0, 0], ["Mg", "1c", 0, 0, 0.5], ["Mg", "2o", 0.5, 0.2499, 0], ["Mg", "2p", 0.5, 0.25, 0.5], ["Mg", "2s", 0.5, 0, 0.2497], ["Mg", "2t", 0.5, 0.5, 0.2459], ["Mg", "4u", 0, 0.2507, 0.2472], ["Zn", "1e", 0, 0.5, 0], ["Cr", "1g", 0, 0.5, 0.5], ["O", "1b", 0.5, 0, 0], ["O", "1d", 0.5, 0, 0.5], ["O", "1f", 0.5, 0.5, 0], ["O", "1h", 0.5, 0.5, 0.5], ["O", "2m", 0, 0.2424, 0], ["O", "2n", 0, 0.2516, 0.5], ["O", "2q", 0, 0, 0.2523], ["O", "2r", 0, 0.5, 0.2383], ["O", "4v", 0.5, 0.2505, 0.2505]], "relaxed_in": "r²SCAN+U (U = 1 eV on Cr)", "starting_structure": "a calculated one from the Materials Project"}, "values": {"filled_shells": {"Zn 3d": {"electrons_per_atom": 9.9, "centre_eV": -7.81, "lower_mark_eV": -8.8, "upper_mark_eV": -5.4}, "Cr 3d": {"electrons_per_atom": 4.5, "centre_eV": -3.12, "lower_mark_eV": -7.3, "upper_mark_eV": -0.6}, "O 2p": {"electrons_per_atom": 5.5, "centre_eV": -6.08, "lower_mark_eV": -8.1, "upper_mark_eV": -4.7}}, "shares_within_0.3_eV_of_the_valence_band_top_percent": {"Cr 3d": 68, "O 2p": 24, "Zn 3d": 1, "the rest": 8}, "shares_within_0.3_eV_of_the_conduction_band_bottom_percent": {"Cr 3d": 74, "O 2p": 12, "the rest": 14}, "shares_of_the_highest_filled_state_percent": {"Cr 3d": 63, "O 2p": 28, "Zn 3d": 2, "the rest": 7}, "shares_of_the_lowest_empty_state_percent": {"Cr 3d": 65, "O 2p": 8, "the rest": 27}, "other_spins_edge_below_the_valence_band_top_eV": 3.32, "other_spins_edge_above_the_conduction_band_bottom_eV": 0.53, "top_and_bottom_have_opposite_spins": false}, "ground_state": {"method": "r²SCAN+U", "program": "our DFT code", "energy_above_hull_meV_per_atom": 55, "magnetic_order": "ferromagnetic", "kind_of_order_is_decided_in_this_method": false}, "notes_on_the_results": {"notes": ["The remaining notes are on the crystal's structure and ground state.", "The magnetic order is undecided, since the lowest states are too close to rank with confidence.", "The gap depends on the order: in r²SCAN+U and on the same k-points, another state, with opposed spins and no net moment, has a gap that is 0.15 eV wider.", "The electrons with a U may settle in several states, and this is the lowest that a search found in this cell."]}, "run_times": {"this_property": ["Our DFT code, r²SCAN+U single point with density of states (32 atoms, 112 k-points, 637-point k-mesh for the density of states, spin-polarised): 89 s on 16 vCPUs (AMD EPYC)."]}}